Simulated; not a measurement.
{"formula": "AgMg2InS4", "space_group": "I-42m", "property": "point defect", "of": {"defect": "N on S's site"}, "method": {"name": "r²SCAN supercell at one k-point, searched from several starting structures in PBEsol, corrected for its size, and set against HSE06's band edges", "program": "VASP 6.6.1, with our DFT code for the band edges and the permittivity, our DFT code for the search for higher spins, and pydefect 0.10.1 for the correction", "known_error": "Twenty-four acceptors' levels were 0.26 eV from measured ones on average, and mostly too deep, and localised holes were up to 0.8 eV too deep; formation energies were 0.5 eV off for Schottky and Frenkel pairs, nearly all in halides, and a like calculation of neutral oxygen vacancies was 0.8 eV off."}, "notes": ["Charges from +3 to −1 were calculated, in a supercell of 48 atoms whose images lie 10.8 Å apart. There, at one mean-value k-point, away from Γ, VASP relaxed 16 defect structures with PBEsol, and then, with r²SCAN, the best at each charge that the defect held. A relaxation stops, often at its first step in the second functional, once it is predicted to gain under 4 meV more in the first or 8 meV in the second, and that gain is counted. One that runs out of steps may have up to 50 meV left. The size correction (after Kumagai and Oba) uses a static permittivity of 7.4 to 7.6 by axis.", "N₂ is taken as no richer than at 1000 K and 1 bar, and all else is at 0 K.", "The remaining notes are on the crystal's structure and ground state.", "r²SCAN puts Cu's and Ag's filled d levels too high, so such a compound's gap is typically 0.6 to 1.1 eV too narrow, and can close."], "caution": "Some of these results are doubtful; see the notes after them.", "values": {"host_band_gap_eV": 2.82, "stable_charges": null, "transition_levels": [{"charges": "+2/+1", "above_valence_band_eV": null, "below_conduction_band_eV": null}, {"charges": "+1/0", "above_valence_band_eV": null, "below_conduction_band_eV": null}, {"charges": "0/-1", "above_valence_band_eV": 1.1, "below_conduction_band_eV": 1.72, "kind": "hole localised at the defect"}], "formation_energy_with_fermi_level_at_valence_band_top_eV": {"+2": null, "+1": null, "0": 3.71, "-1": 4.82}, "formation_energy_with_fermi_level_in_mid_gap_eV": 3.41, "growth_for_these_energies": {"favours_the_defect": "most", "chemical_potentials_from_elements_at_0_K_eV": {"N": -1.03, "S": -0.64}, "in_equilibrium_with": ["the phases into which the crystal would decompose, in its place", "elemental Ag", "N₂ gas at 1000 K and 1 bar", "solid MgS from the Materials Project", "solid AgInS₂ from the Materials Project", "solid MgIn₂S₄ from the Materials Project"]}, "unpaired_electrons": {"+2": null, "+1": 0, "0": 1, "-1": 0}, "capture_of_a_carrier": {"charge_before": 0, "captures": "electron", "zero_phonon_line_eV": 1.72, "relaxation_energy_eV": 0.36, "mean_phonon_energy_meV": 39, "huang_rhys_factor": 9.3, "classical_barrier_to_nonradiative_capture_eV": 1.25, "emission_peak_if_radiative_eV": 1.35, "emission_width_at_300_K_eV": 0.35}}, "structure": {"cell": {"a": 5.797, "c": 11.238}, "sites": [["Ag", "2a", 0, 0, 0], ["Mg", "4d", 0, 0.5, 0.25], ["In", "2b", 0, 0, 0.5], ["S", "8i", 0.2429, 0.2429, 0.3698]], "relaxed_in": "r²SCAN", "starting_structure": "a calculated one from the Alexandria database"}, "ground_state": {"method": "r²SCAN", "program": "our DFT code", "energy_above_hull_meV_per_atom": 15, "magnetic_order": "none"}, "notes_on_the_results": {"notes": ["Aligned by the mean electrostatic potential, HSE06's valence-band top lies 0.49 eV below r²SCAN's, and its conduction-band bottom 0.12 eV above r²SCAN's, whose gap is 2.21 eV with the supercell's settings. Unless it is said below, a deep level stays put while those edges move, so its depth changes by that edge's shift.", "At the level (0/−1) the hole is localised on and around one Ag (one with 1 N and 3 S neighbours). Its energy is taken from the orbital that it empties, in the distorted cell with that orbital filled, since r²SCAN would spread it out, and moves with the valence-band top from r²SCAN to HSE06.", "At a charge of −1, it has 2 Mg at 2.02 Å, 1 In at 2.09 Å and 1 Ag at 2.25 Å, where S had 2 Mg at 2.45 Å, 1 In at 2.47 Å and 1 Ag at 2.57 Å. At a charge of +2, with one unpaired electron and 57% of the atoms' spin on one N, it has 1 S at 1.68 Å, 2 Mg at 2.12 to 2.17 Å and 1 Ag at 2.46 Å, where S had 2 Mg at 2.45 Å, 1 In at 2.47 Å and 1 Ag at 2.57 Å (of which 1 In is now 4.67 Å away), and lies 1.4 Å off the site, and one S atom has moved 1.0 Å towards the defect's site. At a charge of 0 the defect has the localised hole. 40% of its orbital is on one Ag, with 37% on one N nearby. The Ag's bond to N, of 2.25 Å, shortens by 0.03 Å, and its 3 bonds to S, of 2.70 Å, shorten by between 0.02 and 0.08 Å.", "These energies put the crystal 15 meV per atom above its competing phases of other formulas, which is within the functional's error, so it is taken as level with them, which narrows the chemical potentials' range or fixes them.", "Where a closed shell's last filled and first empty orbitals lay close in energy and were at least partly localised, our DFT code relaxed it in r²SCAN both without spin and as a triplet. For the charge of +3, where they lay 0.09 eV apart, the triplet was then relaxed in VASP too, and there it lies 0.16 eV lower than the closed shell, and so takes its place. No state with opposed spins and no net moment was sought.", "At a charge of 0 the defect can capture an electron from the conduction-band bottom, which frees 1.72 eV. The atoms then move, by 2.7 amu^½ Å in mass-weighted distance, and give 0.36 eV to phonons, so the emission peaks at 1.35 eV. Of that relaxation, 0.13 eV is the correction for the cell's size, mostly for the ions' polarisation beyond it. The motion and its forces are only those within the cell. By the forces that set off that motion, the phonons' mean energy is 39 meV, and so the Huang–Rhys factor is 9.3. That makes the band 0.28 eV wide at half its height in the cold, and 0.35 eV at 300 K. The two states' parabolas cross 1.3 eV up, which is the classical barrier to capture without light. Any error in HSE06's gap passes into these energies. Stiff modes rule the phonons' mean energy, so the Huang–Rhys factor is a lower bound. In our tests in GaN, this method's emission peaks were 0.15 to 0.9 eV too low.", "This method gives each carrier all of its band edge's move from r²SCAN to HSE06, or none of it, though a carrier may really take a part. Carriers that several atoms near the defect share are given none, which may leave the calculated state too low at a charge of +3 and +2. So the energy at a charge of +3 turns on that, and isn't settled.", "The closed shell at a charge of +1 came out unstable beside a stable open one, from whose structure it wasn't started. So a lower form or spin of it may have been missed, and its energy and levels aren't settled.", "Its structure at a charge of +1 isn't described here, and may differ by bonds that are broken or made. Only the nearest neighbours are listed, so longer bonds may be left out. HSE06 often makes so wide a gap too narrow, by a few tenths of an eV or, in the widest, by over 2 eV, so levels may lie further from one edge or both than is given, and one just inside the true gap may be missed. The edges' error also passes into the formation energies of charged states, and of those with a shallow or localised carrier.", "With two or more holes, this defect may have a lower structure than the search found, since the atoms around it can then bond or move in more ways than were tried. So the values that this is likeliest to change aren't given, and the others are for the structures that were found."]}, "run_times": {"this_property": ["Our DFT code, r²SCAN single point (8 atoms, 75 k-points): 7 s on 4 vCPUs (AMD EPYC).", "Our DFT code, HSE06 single point (8 atoms, 75 k-points): 27 s on 16 vCPUs (AMD EPYC).", "Our DFT code, r²SCAN single point with band energies (8 atoms, 5×5×5 k-mesh, bands at 4 k-points): 8 s on 4 vCPUs (AMD EPYC).", "Our DFT code, r²SCAN DFPT Γ-point phonons, permittivity and Born charges with their ground state (8 atoms, 75 k-points, further k-points of its own for the field's response): 19 s on 16 vCPUs (AMD EPYC).", "pydefect, finite-size charge corrections, 24 runs: 2 to 4 s each on 4 vCPUs (AMD EPYC), summing to 56 s.", "Our DFT code, r²SCAN relaxation of a supercell's atoms, to compare its spins, 2 runs (48 atoms, 1 k-point): 2.3 min (2 steps) and 4.3 min (spin-polarised, 6 steps) on 4 vCPUs.", "Its runs, timed or not, include those on the perfect crystal, and any on an element, but not those behind its hull of competing phases."]}}